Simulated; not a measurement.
{"formula": "CuTe2I", "space_group": "P2_1/c", "property": "orbital make-up of the electronic states", "method": {"name": "r²SCAN+rVV10, with Löwdin's projections of the states", "program": "our DFT code", "known_error": "In our tests on 61 crystals, our DFT code and VASP agreed within 0.05 eV on a centre and 1 point on a share nine times in ten, but another choice of orbitals often changes a share by 10 to 60% of itself, and typically moves a centre by 0.1 eV, or by 0.3 for an early metal's d and 0.7 for a metal's p."}, "notes": ["Our DFT code projects the states on free atoms' orbitals, made orthogonal by Löwdin's method, and our own script averages over energy, so counts and shares are approximate.", "A shell's centre is the mean energy of the middle 80% of its filled states, over all its element's atoms, and its marks are the means around their 10% and 90% points. Its count includes its share of the bonds, so a formally empty shell has one too.", "Energies are from the valence-band top, and states are counted down to −12 eV, or −17 for Te 5s, Te 5p and I 5p. A shell may have gaps between its marks, so its centre is a mean and needn't be a level. Weight in a distant band can pull a mark far out, and the centre too.", "The shares of the highest filled and the lowest empty state are means over any states that are degenerate with them. Those within 0.3 eV can differ, since a flatter band nearby can outweigh that state.", "The rest of the states lies in shells that aren't named, such as most elements' outer s, or in no orbital, as between the atoms. Most metals' empty p shells aren't projected on, so their neighbours' counts and shares take in part of that weight.", "These states are calculated without spin–orbit coupling, which would split I 5p and Te 5p.", "The remaining notes are on the crystal's structure and ground state.", "r²SCAN+rVV10 puts Cu's and Ag's filled d levels too high, so such a compound's gap is typically 0.6 to 1.1 eV too narrow, and can close."], "caution": "The crystal's structure or ground state is in some doubt; see the notes after the results.", "structure": {"cell": {"a": 8.658, "b": 5.013, "c": 12.852, "beta": 115.95}, "sites": [["Cu", "4e", 0.1909, 0.1422, 0.2507], ["Te", "4e", 0.2819, 0.0076, 0.646], ["Te", "4e", 0.42, 0.7063, 0.854], ["I", "4e", 0.0936, 0.1054, 0.8896]], "relaxed_in": "r²SCAN+rVV10", "starting_structure": "a measured one from the Crystallography Open Database"}, "values": {"filled_shells": {"Cu 3d": {"electrons_per_atom": 9.8, "centre_eV": -1.73, "lower_mark_eV": -3.0, "upper_mark_eV": -0.6}, "Te 5s": {"electrons_per_atom": 1.9, "centre_eV": -11.36, "lower_mark_eV": -13.4, "upper_mark_eV": -6.7}, "Te 5p": {"electrons_per_atom": 4.0, "centre_eV": -3.09, "lower_mark_eV": null, "upper_mark_eV": -0.6}, "I 5p": {"electrons_per_atom": 5.4, "centre_eV": -2.45, "lower_mark_eV": -4.3, "upper_mark_eV": -0.5}}, "shares_within_0.3_eV_of_the_valence_band_top_percent": {"Te 5p": 38, "Cu 3d": 34, "I 5p": 25, "Te 5s": 1, "the rest": 3}, "shares_within_0.3_eV_of_the_conduction_band_bottom_percent": {"Te 5p": 81, "I 5p": 6, "Te 5s": 4, "Cu 3d": 3, "the rest": 6}, "shares_of_the_highest_filled_state_percent": {"Te 5p": 40, "Cu 3d": 29, "I 5p": 29, "the rest": 2}, "shares_of_the_lowest_empty_state_percent": {"Te 5p": 79, "I 5p": 10, "Te 5s": 4, "Cu 3d": 1, "the rest": 5}}, "ground_state": {"method": "r²SCAN+rVV10", "program": "our DFT code", "energy_above_hull_meV_per_atom": 0, "magnetic_order": "none"}, "notes_on_the_results": {"notes": ["Part of Te 5p lies far down, among the s bands, which pull its lower mark down to −6.1 eV, so that isn't given as a value.", "The remaining notes are on the crystal's structure and ground state.", "Learned potentials relaxed some other structures of this formula and put them higher, and DFT didn't calculate them, so one may still be lower."]}, "run_times": {"this_property": ["Our DFT code, r²SCAN+rVV10 single point with density of states (16 atoms, 72 k-points, 385-point k-mesh for the density of states): 63 s on 16 vCPUs (AMD EPYC)."]}}